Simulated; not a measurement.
{"formula": "Ta5Fe4P4", "space_group": "I4/m", "property": "altermagnetism and spin splitting", "method": {"name": "r²SCAN", "program": "dft", "known_error": "Its classing of a given order agreed with a second analysis for all 137 antiferromagnets in our tests, so it is as sure as the calculated order and structure."}, "notes": ["The values leave out spin–orbit coupling.", "The remaining notes are on the crystal's structure and ground state.", "r²SCAN puts the magnetic metals Cr, Fe and Co too low in energy beside many of their compounds, so one that has been made can seem unstable, most of all where that element is among its competing phases.", "r²SCAN can give a metal moments that are too large, or that the real one lacks, and can choose the wrong order."], "values": {"is_altermagnet": false, "largest_spin_moment_within_a_sphere_μB": 2.18, "best_other_order_less_best_altermagnet_meV_per_magnetic_atom": -200}, "structure": {"cell": {"a": 9.993, "c": 3.492}, "sites": [["Ta", "2a", 0, 0, 0], ["Ta", "8h", 0.3032, 0.3685, 0], ["Fe", "8h", 0.1046, 0.5819, 0], ["P", "8h", 0.0556, 0.2544, 0]], "relaxed_in": "r²SCAN", "starting_structure": "a guess, made by putting other elements into another crystal's structure, and relaxing or resizing it with learned potentials"}, "ground_state": {"method": "r²SCAN", "program": "dft", "energy_above_hull_meV_per_atom": 29, "magnetic_order": "antiferromagnetic"}, "notes_on_the_results": {"notes": ["In the calculated order, spins are parallel out to 4.39 Å, and opposed in all of the Fe–Fe pairs at 4.77 Å and in none at 5.56 Å. The real crystal's pattern can be another.", "It isn't an altermagnet, since a translation takes one spin's atoms to the other's, which makes the two spins' bands the same at every k-point. Of the orders that were searched, the best altermagnet lies 200 meV per Fe higher. That compares the best order of each sort on the structure and k-points of the search's rougher runs, and so leaves out what each gains by relaxing."]}}